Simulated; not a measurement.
{"what": "The least recoil energy that knocks O off a surface, as in sputtering and in the ion step of plasma atomic layer etching", "surface": "a rearranged form of fluorinated β-Ga₂O₃(010), with terminal F and bridging F", "kick": "It's given to the O atom, 25° from the outward normal, towards one azimuth that was drawn at random from those with no atom straight ahead.", "series": "Other records change the material, its ending, the modifier, its coverage, the kicked atoms or the angle.", "method": "Born–Oppenheimer molecular dynamics in plane-wave PAW DFT, with r²SCAN in VASP, a cutoff of 400 eV and no dipole correction. It has Γ alone, Gaussian smearing of 0.08 eV, whose free energy it follows, and the PAW files F, Ga_d and O.", "search": "The kicked atoms are given one common velocity, and the rest start still, at 0 K. Velocity Verlet moves them on VASP's forces, with no thermostat and a time step that keeps each move under about 0.1 Å. As bonds stretch, the electrons are solved again from spin-polarised starts, and a lower state is taken. A trial near the threshold then goes back to about where that state became the lower. The energy that it still gains is added to the outward motion of the kicked atoms and their ligands. A trial ends once the leading atom has turned back, or has come clear, with whatever it carries, by 2.5 Å more than the covalent radii's sum and at least 4 Å, or by 0.8 Å less once it's over the whole slab and pulled by under 0.2 eV/Å. One that does neither in 1.6 ps or 700 steps, or that nears the slab's next image, counts as not leaving. One that is clear counts as leaving if it has energy to spare. That is its kinetic energy along the normal, less the binding that remains and the numerical drift of the total energy, of which a hot molecule, or one with atoms that weren't kicked, is charged only its rise's share. The binding comes from the slab and the fragment calculated apart, each neutral and as it stands. Kicks are tried until one that takes it off and one that doesn't lie within 6%. That assumes that a stronger kick never does less, which can fail where the atom runs into others or can take them with it. Where that seemed likely, a weaker kick was tried too.", "limits": "This is one site and one direction, and counts only the first flight. What leaves is taken to be neutral, and the electrons stay in their lowest state that was found. Their total spin is free to change, which a real flight may be too quick for, and would then cost more. There are no vibrations, which would spread the threshold, and no spin–orbit coupling, which would lower it for a heavy open-shell atom. It isn't the ion energy at which sputtering begins, since an ion passes on only part of its energy, and that has to be turned outwards.", "check_against_measurements": "Three thresholds in r²SCAN were checked against electron-beam damage. A threshold's largest part is the energy to free an atom, which was checked by 24 elements' cohesive energies, without zero-point or spin–orbit terms. In r²SCAN those are a mean of 0.36 eV (6%) off, and the differences between elements 0.51 eV (25%), of which 94% have the right sign. The three thresholds meet the marks that were set beforehand, and those differences miss theirs, of 20%. Neither check has a surface of this sort, so it's unchecked.", "slab": "Ga₄₈F₃₂O₅₆, over 137 Å². The slab was cut from the bulk crystal, with 6 planes, of which the lowest 2 are held. Some of the top layer's O were each exchanged for two F, at places that were sought with the learned potential PET-MAD and ranked in r²SCAN+rVV10. Its back has the same ending, which is held too. All that, and any count in its name, describes the surface as it was first made. A further search with nothing added, on learned potentials and then in DFT, found a rearranged form, which is the start here. Its energy against the first, in eV a cell, is -0.71 in r²SCAN+rVV10, -0.22 in RPBE and -0.39 in rev-vdW-DF2. Back bonds broken: 4 Ga–O and 4 Ga–F. New ones: 7 Ga–O and 4 Ga–F. A real surface needn't have this form. Its lattice is r²SCAN+rVV10's, from our DFT code. Its free atoms were relaxed in r²SCAN in VASP, to a largest force of 0.04 eV/Å.", "threshold_in_r²SCAN": {"eV": 9.77, "between_eV": [9.497, 10.05], "found": "as the middle of those two kicks, to within 2.8%", "the_O_leaves_just_above_it_as": "O", "ratio_to_the_frozen_removal_energy": 1.22}, "the_kicked_atoms": {"about": "In r²SCAN, before the kick. Bonds are judged by distance, up to 1.25 times the covalent radii's sum, but none is counted between a compound's cations, and only one for an H on a non-metal. Bader's charges scatter by about 0.1 e between like atoms.", "kicked_mass_Da": 16.0, "depth_of_the_O_under_the_highest_atom_Å": 1.75, "bonds_to_the_rest_Å": {"O–Ga": [1.83, 1.91, 1.92]}, "Bader_charges_e": {"the_kicked_O": -1.27, "mean_of_the_atoms_that_hold_it": {"Ga": 2.0}}, "the_slab's_gap_on_these_k_points_eV": 3.38}, "frozen_removal_energy": {"about": "The energy to take the kicked atoms far away with every atom frozen, theirs and the slab's, as single points on the r²SCAN structure. The slab and the free atoms are each neutral, and each the lowest that a few starting spins led to. The other methods start from r²SCAN's electronic states, and only rVV10 has long-range dispersion. Nothing relaxes, so it's more than a desorption energy.", "eV": {"r²SCAN": 7.98, "r²SCAN+rVV10": 8.09, "PBEsol": 8.09, "RPBE": 7.02, "HSE06": 7.76}, "the_methods": "agree that it costs energy", "spread_eV": 1.07, "spread_%_of_r²SCAN's": 13.4, "moments_in_r²SCAN_μB": {"free O": 2, "the slab that is left": 0.0}}, "trials_in_r²SCAN": [{"kick_eV": 8.941, "outcome": "the O turned back", "after_fs": 88, "steps_calculated": 44, "highest_rise_Å": 2.11, "gained_by_changes_of_spin_state_eV": 0.5, "drift_of_the_total_energy_%_of_the_kick": 0.6}, {"kick_eV": 9.497, "outcome": "the O turned back", "after_fs": 97, "steps_calculated": 49, "highest_rise_Å": 2.75, "gained_by_changes_of_spin_state_eV": 0.07, "drift_of_the_total_energy_%_of_the_kick": 1.1}, {"kick_eV": 10.05, "outcome": "O leaves", "after_fs": 73, "steps_calculated": 44, "highest_rise_Å": 3.48, "kinetic_energy_along_the_normal_eV": 0.68, "binding_that_remains_eV": 0.1, "spare_eV": 0.49, "gained_by_changes_of_spin_state_eV": 0.12, "drift_of_the_total_energy_%_of_the_kick": 0.9}, {"kick_eV": 10.64, "outcome": "O leaves", "after_fs": 55, "steps_calculated": 43, "highest_rise_Å": 3.32, "kinetic_energy_along_the_normal_eV": 1.61, "binding_that_remains_eV": 0.09, "spare_eV": 1.43, "gained_by_changes_of_spin_state_eV": 0.06, "drift_of_the_total_energy_%_of_the_kick": 0.8}, {"kick_eV": 12.66, "outcome": "O leaves", "after_fs": 46, "steps_calculated": 46, "highest_rise_Å": 3.57, "kinetic_energy_along_the_normal_eV": 3.66, "binding_that_remains_eV": 0.04, "spare_eV": 3.52, "gained_by_changes_of_spin_state_eV": 0.11, "drift_of_the_total_energy_%_of_the_kick": 0.8}], "the_slowest_flight_that_left": {"about": "In r²SCAN, after the kick of 10.05 eV. The rise, the kinetic energy and the pull are along the normal, for the centre of mass of the kicked atoms with any ligands that hung on them, less any that have broken away. Their moment is that within the PAW spheres, which hold only part of it.", "columns": ["fs", "rise_Å", "kinetic_energy_eV", "the_cell's_potential_energy_eV", "pull_back_eV_per_Å", "moment_μB"], "rows": [[5.84, 0.57, 7.15, 1.52, 3.75, 0.0], [11.61, 1.06, 4.8, 4.48, 5.48, 0.0], [19.47, 1.56, 2.32, 7.0, 3.66, 0.42], [30.79, 2.08, 1.45, 7.8, 1.1, 1.29], [42.23, 2.52, 1.02, 8.35, 0.78, 1.42], [58.51, 3.04, 0.75, 8.65, 0.29, 1.52]], "hardest_pull_eV_per_Å": 5.55, "at_a_rise_of_Å": 1.23, "as_O_comes_clear": {"angle_from_the_normal_deg": 12, "kinetic_energy_of_its_sideways_motion_eV": 0.03, "kinetic_energy_of_the_slab_eV": 0.8, "largest_move_of_an_atom_of_the_slab_Å": 0.54}}, "least_energy_of_a_particle_that_could_give_the_kick": {"about": "By the kinematics of one elastic head-on collision, from the r²SCAN threshold. They hold only for one direct hit from behind the atom, as by an electron that has crossed a thin foil, and aren't thresholds for a plasma's ions.", "an_ion_eV": {"He": 15.3, "Ne": 9.91, "Ar": 12.0, "Kr": 18.2, "Xe": 25.2}, "an_electron_keV": 66.9}, "tests_of_the_method": {"The frozen removal energy in r²SCAN on a shifted 2×2 mesh": {"eV": 8.06, "difference_eV": 0.08, "difference_%": 1.0}}, "structure": {"about": "In Å, with atoms counted from 0.", "cell": [[11.595, 0.0, 0.0], [-2.913, 11.854, 0.0], [0.0, 0.0, 24.6]], "symbols": ["F", "F", "F", "F", "F", "F", "F", "F", "Ga", "Ga", "Ga", "Ga", "F", "F", "F", "F", "Ga", "Ga", "Ga", "Ga", "O", "O", "O", "O", "F", "F", "F", "F", "O", "O", "O", "O", "O", "O", "O", "O", "Ga", "Ga", "Ga", "Ga", "Ga", "Ga", "Ga", "Ga", "O", "O", "O", "O", "O", "O", "Ga", "Ga", "O", "O", "O", "O", "Ga", "Ga", "Ga", "Ga", "O", "O", "O", "Ga", "Ga", "O", "O", "O", "O", "Ga", "Ga", "Ga", "Ga", "O", "O", "O", "O", "Ga", "Ga", "F", "F", "Ga", "Ga", "O", "O", "Ga", "Ga", "O", "O", "O", "O", "Ga", "Ga", "Ga", "Ga", "O", "O", "O", "Ga", "Ga", "O", "O", "O", "O", "Ga", "Ga", "Ga", "Ga", "O", "O", "O", "O", "O", "Ga", "Ga", "Ga", "Ga", "O", "O", "O", "O", "F", "F", "O", "F", "F", "F", "F", "F", "F", "F", "F", "F", "F", "F", "F"], "positions": [[8.244, 10.016, 2.0], [0.421, 1.846, 2.002], [6.208, 1.847, 2.006], [2.45, 10.017, 2.001], [1.438, 5.93, 2.186], [7.235, 5.93, 2.186], [10.134, 5.93, 2.371], [4.337, 5.929, 2.371], [0.072, 5.023, 3.224], [8.6, 6.838, 3.224], [2.802, 6.839, 3.224], [5.868, 5.022, 3.224], [7.126, 11.844, 3.573], [1.545, 0.019, 3.572], [7.342, 0.02, 3.572], [1.327, 11.842, 3.574], [7.489, 9.884, 3.566], [1.18, 1.976, 3.566], [6.975, 1.976, 3.567], [1.692, 9.885, 3.566], [7.253, 3.825, 3.608], [1.418, 8.035, 3.608], [7.216, 8.034, 3.609], [1.456, 3.826, 3.609], [10.237, 3.793, 3.646], [-1.565, 8.067, 3.646], [4.232, 8.066, 3.645], [4.438, 3.794, 3.647], [0.161, 9.838, 4.921], [5.959, 9.839, 4.92], [8.508, 2.022, 4.923], [2.711, 2.022, 4.922], [0.003, 5.939, 4.832], [8.669, 5.922, 4.832], [5.8, 5.938, 4.832], [2.871, 5.923, 4.832], [-0.009, 7.841, 4.893], [8.68, 4.019, 4.893], [5.79, 7.84, 4.894], [2.882, 4.02, 4.894], [-1.396, 10.79, 5.053], [10.066, 1.071, 5.054], [4.402, 10.79, 5.053], [4.268, 1.071, 5.055], [8.567, 10.038, 5.085], [0.104, 1.822, 5.086], [5.9, 1.823, 5.087], [2.77, 10.037, 5.085], [-1.284, 7.899, 6.393], [9.956, 3.969, 6.386], [-0.033, 4.853, 6.335], [8.695, 7.009, 6.336], [-1.368, 11.777, 6.615], [10.062, 0.063, 6.605], [1.333, 8.006, 6.491], [7.336, 3.865, 6.479], [1.35, 1.843, 6.538], [7.344, 9.995, 6.574], [5.687, 7.768, 8.023], [3.004, 4.084, 7.931], [8.573, 2.083, 7.972], [0.124, 9.753, 8.054], [2.832, 5.993, 7.915], [4.342, 1.079, 8.17], [4.342, 10.813, 8.142], [5.929, 1.969, 8.044], [2.756, 9.907, 7.999], [4.354, 7.909, 9.489], [4.259, 4.006, 9.422], [5.846, 4.939, 9.543], [2.859, 6.887, 9.513], [7.187, 2.024, 9.479], [1.603, 9.828, 9.49], [7.232, 0.067, 9.639], [1.39, 11.797, 9.676], [7.426, 3.947, 9.538], [1.285, 7.904, 9.636], [4.472, 8.916, 11.103], [3.26, 3.783, 10.985], [5.796, 5.848, 11.043], [2.776, 5.76, 10.947], [5.832, -0.061, 11.112], [5.816, 11.975, 11.094], [-7.053, 7.87, 6.427], [4.151, 3.983, 6.391], [-5.836, 4.876, 6.363], [2.926, 7.012, 6.349], [-7.181, 11.813, 6.584], [4.256, 0.064, 6.606], [-4.46, 8.015, 6.467], [1.539, 3.849, 6.478], [-4.454, 1.87, 6.541], [1.528, 10.009, 6.534], [-0.137, 7.774, 7.918], [-2.806, 4.091, 7.921], [2.779, 2.074, 7.976], [-5.71, 9.792, 8.007], [-2.914, 5.993, 7.897], [-1.458, 1.078, 8.169], [-1.461, 10.76, 8.179], [0.15, 1.941, 8.047], [-3.069, 9.92, 8.092], [-1.33, 7.82, 9.488], [-1.546, 3.966, 9.406], [0.03, 4.842, 9.43], [-2.974, 6.985, 9.457], [1.401, 2.031, 9.472], [-4.392, 9.8, 9.549], [1.473, 0.012, 9.698], [-4.329, 11.831, 9.683], [1.617, 3.942, 9.488], [-4.502, 7.928, 9.399], [-5.717, 10.063, 10.901], [-0.171, 7.842, 10.939], [-2.637, 3.784, 10.937], [0.026, -0.03, 11.078], [0.011, 12.032, 11.074], [0.041, 5.875, 7.904], [2.722, 2.004, 10.826], [5.819, 5.863, 7.938], [5.597, 13.823, 10.833], [-1.428, 11.75, 12.277], [-1.912, 3.994, 12.508], [2.89, 9.937, 10.872], [0.038, 1.881, 10.858], [0.034, 5.896, 10.94], [-0.387, 7.965, 12.648], [4.338, 0.034, 12.296], [3.832, 3.931, 12.62], [4.342, 11.861, 12.336], [5.774, 1.844, 10.85], [7.306, 11.964, 12.309], [0.098, 9.905, 10.839], [-2.965, 9.932, 10.888], [-2.892, 5.844, 10.884], [4.192, 7.907, 12.493]], "held_atoms": [0, 1, 2, 3, 4, 5, 6, 7, 8, 9, 10, 11, 12, 13, 14, 15, 16, 17, 18, 19, 20, 21, 22, 23, 24, 25, 26, 27, 28, 29, 30, 31, 32, 33, 34, 35, 36, 37, 38, 39, 40, 41, 42, 43, 44, 45, 46, 47], "kicked_atoms": [112], "direction_of_the_kick": [0.406, 0.117, 0.906], "moves_of_over_0.2_Å_by_the_end_of_the_trial_at_10.05_eV": {"Ga 77": [0.3, 0.17, 0.15], "Ga 82": [0.07, 0.02, 0.35], "O 112": [0.51, -0.19, 3.48], "F 129": [-0.02, 0.13, 0.16], "F 131": [0.09, 0.53, 0.03]}}, "run_times": ["r²SCAN relaxation in VASP (136 atoms): 2,254 s on 32 vCPUs (AMD EPYC).", "single point in VASP (r²SCAN), 7 runs (135 to 136 atoms): 112 to 988 s each on 32 vCPUs (AMD EPYC, Intel Xeon).", "single points of a free atom or molecule in VASP, in several spin states (r²SCAN) (1 atoms): 37 s on 16 vCPUs (AMD EPYC).", "a leg of a r²SCAN trajectory in VASP, 14 runs (136 atoms): 2,546 to 7,050 s each on 32 vCPUs (AMD EPYC, Intel Xeon).", "single points in VASP (r²SCAN, r²SCAN+rVV10, PBEsol, RPBE), 2 runs (135 to 136 atoms): 310 to 411 s each on 32 vCPUs (AMD EPYC, Intel Xeon).", "single points of a free atom or molecule in VASP, in several spin states (r²SCAN, r²SCAN+rVV10, PBEsol, RPBE) (1 atoms): 45 s on 16 vCPUs (AMD EPYC).", "r²SCAN single point in VASP, with Bader's charges by critic2 (136 atoms): 145 s on 32 vCPUs (AMD EPYC).", "single points in VASP (r²SCAN, HSE06), 2 runs (135 to 136 atoms): 1,221 to 1,392 s each on 32 vCPUs (AMD EPYC, Intel Xeon).", "single points of a free atom or molecule in VASP, in several spin states (r²SCAN, HSE06) (1 atoms): 55 s on 16 vCPUs (AMD EPYC)."]}